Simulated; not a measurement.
{"series": "A molecule breaks one of a surface atom's bonds (the etchant: HF; the surface: amorphous Si₃N₄ with 4.3 NH₂ and 4.3 NH per nm²; the site: 2; the bond: to NH₂; the atom's end groups: (NH₂); the atom's bonds to the solid: 3)", "what_changes": "the proton's relay", "about": "These values are gathered from the members' own records, and the series may have further members that aren't given here. A pair of members is compared in the methods that have both. The methods disagree on it if two put it in opposite orders, each by more than any stated margin, and it's otherwise too close to tell if one is within that margin. Signs are counted likewise. A percentage is null where the mean size is within the margin. Agreement between methods doesn't show that they're right.", "quantities": [{"quantity": "the barrier from the lowest earlier minimum on the surface to the saddle, in eV", "methods_and_checks": ["Plane-wave PAW DFT on slabs in VASP 6.6.1, with no zero-point terms. A learned potential proposed the structures, r²SCAN+rVV10 converged them, and any other method is a single point on those. Where 17 saddles from the same search were set against experiments, mostly for small molecules on silicon and metals, r²SCAN+rVV10's energy from the gas was off by 0.38 eV on average (70% of their mean size), and too low in 16. Against seven measured activation energies of eliminations from silanes, halodisilanes and germanes in the gas, r²SCAN+rVV10 with zero-point terms was off by 0.18 eV on average (8%), and missed our mark on the changes between like reactions (0.28 eV off, or about 100% of their mean size). On those molecules ωB97M-V (7%) and CCSD(T) (5%) met our marks. The highest step of one atom's removal didn't predict the measured activation energies of eight whole etches of Si and SiO₂, and missed our mark. Three of those, all by halogens or their atoms, had a stage for which no path to a stable product was found, and the other five were off by 0.8 eV on average (about 80%). These checks, and any counts of repeated searches, are from calculations in our DFT code, another code. The quickest 26 of 28 steps that were searched afresh in both codes had the same sort of outcome, though in one a search found only a part of the path. Their r²SCAN+rVV10 barriers and other energies differed by a mean 0.018 eV (under 2%), and by at most 0.05 eV but for two reaction energies (0.13 and 0.28 eV), whose searches probably found different products. The other 2 weren't compared. RPBE has no dispersion term, so can put a state that dispersion binds, as it does a large adsorbed molecule, far too high. The methods' agreement is therefore also counted without it."], "members": [{"member": "HF", "note": "No path was found."}, {"member": "H₂O", "note": "Only a part of the step has a saddle."}, {"member": "NH₃", "note": "Its own record lists a doubt. In its adsorbed complex a proton is shared or has passed to a base.", "r²SCAN+rVV10": 1.11, "HSE06-D3(BJ)": 1.25, "rev-vdW-DF2": 1.08, "RPBE": 1.24}, {"member": "a group of the surface", "note": "Other bonds changed too, so its value isn't this step's. In its adsorbed complex a proton is shared or has passed to a base."}, {"member": "none", "note": "Its own record lists a doubt. In its adsorbed complex a proton is shared or has passed to a base.", "r²SCAN+rVV10": 1.05, "HSE06-D3(BJ)": 1.08, "rev-vdW-DF2": 1.03, "RPBE": 1.06}], "agreement": {"margin": 0.03, "all methods but RPBE": {"on_each_member's_sign": {"agree": 2, "disagree": 0}, "on_each_pair's_order": {"agree": 1, "disagree": 0}}, "all methods": {"on_each_member's_sign": {"agree": 2, "disagree": 0}, "on_each_pair's_order": {"agree": 1, "disagree": 0}}, "HSE06-D3(BJ) against r²SCAN+rVV10": {"on_each_member's_sign": {"agree": 2, "disagree": 0}, "on_each_pair's_order": {"agree": 1, "disagree": 0}, "mean_difference": 0.085, "mean_absolute_difference_as_percent_of_the_mean_size": 7.9, "mean_absolute_difference_in_changes_between_members_as_percent_of_their_mean_size": 183.3}, "rev-vdW-DF2 against r²SCAN+rVV10": {"on_each_member's_sign": {"agree": 2, "disagree": 0}, "on_each_pair's_order": {"agree": 1, "disagree": 0}, "mean_difference": -0.025, "mean_absolute_difference_as_percent_of_the_mean_size": 2.3, "mean_absolute_difference_in_changes_between_members_as_percent_of_their_mean_size": 16.7}, "RPBE against r²SCAN+rVV10": {"on_each_member's_sign": {"agree": 2, "disagree": 0}, "on_each_pair's_order": {"agree": 1, "disagree": 0}, "mean_difference": 0.07, "mean_absolute_difference_as_percent_of_the_mean_size": 6.5, "mean_absolute_difference_in_changes_between_members_as_percent_of_their_mean_size": 200.0}}}, {"quantity": "the largest rise on the whole way from the reactants to the products, any desorption included, in eV", "methods_and_checks": ["Plane-wave PAW DFT on slabs in VASP 6.6.1, with no zero-point terms. A learned potential proposed the structures, r²SCAN+rVV10 converged them, and any other method is a single point on those. Where 17 saddles from the same search were set against experiments, mostly for small molecules on silicon and metals, r²SCAN+rVV10's energy from the gas was off by 0.38 eV on average (70% of their mean size), and too low in 16. Against seven measured activation energies of eliminations from silanes, halodisilanes and germanes in the gas, r²SCAN+rVV10 with zero-point terms was off by 0.18 eV on average (8%), and missed our mark on the changes between like reactions (0.28 eV off, or about 100% of their mean size). On those molecules ωB97M-V (7%) and CCSD(T) (5%) met our marks. The highest step of one atom's removal didn't predict the measured activation energies of eight whole etches of Si and SiO₂, and missed our mark. Three of those, all by halogens or their atoms, had a stage for which no path to a stable product was found, and the other five were off by 0.8 eV on average (about 80%). These checks, and any counts of repeated searches, are from calculations in our DFT code, another code. The quickest 26 of 28 steps that were searched afresh in both codes had the same sort of outcome, though in one a search found only a part of the path. Their r²SCAN+rVV10 barriers and other energies differed by a mean 0.018 eV (under 2%), and by at most 0.05 eV but for two reaction energies (0.13 and 0.28 eV), whose searches probably found different products. The other 2 weren't compared. RPBE has no dispersion term, so can put a state that dispersion binds, as it does a large adsorbed molecule, far too high. The methods' agreement is therefore also counted without it."], "members": [{"member": "HF", "note": "No path was found."}, {"member": "H₂O", "note": "Only a part of the step has a saddle."}, {"member": "NH₃", "note": "Its own record lists a doubt. In its adsorbed complex a proton is shared or has passed to a base.", "r²SCAN+rVV10": 1.11, "HSE06-D3(BJ)": 1.25, "rev-vdW-DF2": 1.08, "RPBE": 1.24}, {"member": "a group of the surface", "note": "Other bonds changed too, so its value isn't this step's. In its adsorbed complex a proton is shared or has passed to a base."}, {"member": "none", "note": "Its own record lists a doubt. In its adsorbed complex a proton is shared or has passed to a base.", "r²SCAN+rVV10": 1.05, "HSE06-D3(BJ)": 1.08, "rev-vdW-DF2": 1.03, "RPBE": 1.06}], "agreement": {"margin": 0.03, "all methods but RPBE": {"on_each_member's_sign": {"agree": 2, "disagree": 0}, "on_each_pair's_order": {"agree": 1, "disagree": 0}}, "all methods": {"on_each_member's_sign": {"agree": 2, "disagree": 0}, "on_each_pair's_order": {"agree": 1, "disagree": 0}}, "HSE06-D3(BJ) against r²SCAN+rVV10": {"on_each_member's_sign": {"agree": 2, "disagree": 0}, "on_each_pair's_order": {"agree": 1, "disagree": 0}, "mean_difference": 0.085, "mean_absolute_difference_as_percent_of_the_mean_size": 7.9, "mean_absolute_difference_in_changes_between_members_as_percent_of_their_mean_size": 183.3}, "rev-vdW-DF2 against r²SCAN+rVV10": {"on_each_member's_sign": {"agree": 2, "disagree": 0}, "on_each_pair's_order": {"agree": 1, "disagree": 0}, "mean_difference": -0.025, "mean_absolute_difference_as_percent_of_the_mean_size": 2.3, "mean_absolute_difference_in_changes_between_members_as_percent_of_their_mean_size": 16.7}, "RPBE against r²SCAN+rVV10": {"on_each_member's_sign": {"agree": 2, "disagree": 0}, "on_each_pair's_order": {"agree": 1, "disagree": 0}, "mean_difference": 0.07, "mean_absolute_difference_as_percent_of_the_mean_size": 6.5, "mean_absolute_difference_in_changes_between_members_as_percent_of_their_mean_size": 200.0}}}, {"quantity": "the saddle's energy from the gas, in eV", "methods_and_checks": ["Plane-wave PAW DFT on slabs in VASP 6.6.1, with no zero-point terms. A learned potential proposed the structures, r²SCAN+rVV10 converged them, and any other method is a single point on those. Where 17 saddles from the same search were set against experiments, mostly for small molecules on silicon and metals, r²SCAN+rVV10's energy from the gas was off by 0.38 eV on average (70% of their mean size), and too low in 16. Against seven measured activation energies of eliminations from silanes, halodisilanes and germanes in the gas, r²SCAN+rVV10 with zero-point terms was off by 0.18 eV on average (8%), and missed our mark on the changes between like reactions (0.28 eV off, or about 100% of their mean size). On those molecules ωB97M-V (7%) and CCSD(T) (5%) met our marks. The highest step of one atom's removal didn't predict the measured activation energies of eight whole etches of Si and SiO₂, and missed our mark. Three of those, all by halogens or their atoms, had a stage for which no path to a stable product was found, and the other five were off by 0.8 eV on average (about 80%). These checks, and any counts of repeated searches, are from calculations in our DFT code, another code. The quickest 26 of 28 steps that were searched afresh in both codes had the same sort of outcome, though in one a search found only a part of the path. Their r²SCAN+rVV10 barriers and other energies differed by a mean 0.018 eV (under 2%), and by at most 0.05 eV but for two reaction energies (0.13 and 0.28 eV), whose searches probably found different products. The other 2 weren't compared. RPBE has no dispersion term, so can put a state that dispersion binds, as it does a large adsorbed molecule, far too high. The methods' agreement is therefore also counted without it."], "members": [{"member": "HF", "note": "No path was found."}, {"member": "H₂O", "note": "Only a part of the step has a saddle."}, {"member": "NH₃", "note": "Its own record lists a doubt. In its adsorbed complex a proton is shared or has passed to a base.", "r²SCAN+rVV10": -0.53, "HSE06-D3(BJ)": -0.36, "rev-vdW-DF2": -0.54, "RPBE": 0.33}, {"member": "a group of the surface", "note": "Its own record lists a doubt. In its adsorbed complex a proton is shared or has passed to a base.", "r²SCAN+rVV10": 0.34, "HSE06-D3(BJ)": 0.46, "rev-vdW-DF2": 0.28, "RPBE": 0.68}, {"member": "none", "note": "Its own record lists a doubt. In its adsorbed complex a proton is shared or has passed to a base.", "r²SCAN+rVV10": 0.11, "HSE06-D3(BJ)": 0.22, "rev-vdW-DF2": 0.11, "RPBE": 0.51}], "agreement": {"margin": 0.03, "all methods but RPBE": {"on_each_member's_sign": {"agree": 3, "disagree": 0}, "on_each_pair's_order": {"agree": 3, "disagree": 0}}, "all methods": {"on_each_member's_sign": {"agree": 2, "disagree": 1}, "on_each_pair's_order": {"agree": 3, "disagree": 0}}, "HSE06-D3(BJ) against r²SCAN+rVV10": {"on_each_member's_sign": {"agree": 3, "disagree": 0}, "on_each_pair's_order": {"agree": 3, "disagree": 0}, "mean_difference": 0.133, "mean_absolute_difference_as_percent_of_the_mean_size": 40.8, "mean_absolute_difference_in_changes_between_members_as_percent_of_their_mean_size": 6.9}, "rev-vdW-DF2 against r²SCAN+rVV10": {"on_each_member's_sign": {"agree": 3, "disagree": 0}, "on_each_pair's_order": {"agree": 3, "disagree": 0}, "mean_difference": -0.0233, "mean_absolute_difference_as_percent_of_the_mean_size": 7.1, "mean_absolute_difference_in_changes_between_members_as_percent_of_their_mean_size": 6.9}, "RPBE against r²SCAN+rVV10": {"on_each_member's_sign": {"agree": 2, "disagree": 1}, "on_each_pair's_order": {"agree": 3, "disagree": 0}, "mean_difference": 0.533, "mean_absolute_difference_as_percent_of_the_mean_size": 163.3, "mean_absolute_difference_in_changes_between_members_as_percent_of_their_mean_size": 59.8}}}, {"quantity": "the reaction energy, in eV", "methods_and_checks": ["Plane-wave PAW DFT on slabs in VASP 6.6.1, with no zero-point terms. A learned potential proposed the structures, r²SCAN+rVV10 converged them, and any other method is a single point on those. Where 17 saddles from the same search were set against experiments, mostly for small molecules on silicon and metals, r²SCAN+rVV10's energy from the gas was off by 0.38 eV on average (70% of their mean size), and too low in 16. Against seven measured activation energies of eliminations from silanes, halodisilanes and germanes in the gas, r²SCAN+rVV10 with zero-point terms was off by 0.18 eV on average (8%), and missed our mark on the changes between like reactions (0.28 eV off, or about 100% of their mean size). On those molecules ωB97M-V (7%) and CCSD(T) (5%) met our marks. The highest step of one atom's removal didn't predict the measured activation energies of eight whole etches of Si and SiO₂, and missed our mark. Three of those, all by halogens or their atoms, had a stage for which no path to a stable product was found, and the other five were off by 0.8 eV on average (about 80%). These checks, and any counts of repeated searches, are from calculations in our DFT code, another code. The quickest 26 of 28 steps that were searched afresh in both codes had the same sort of outcome, though in one a search found only a part of the path. Their r²SCAN+rVV10 barriers and other energies differed by a mean 0.018 eV (under 2%), and by at most 0.05 eV but for two reaction energies (0.13 and 0.28 eV), whose searches probably found different products. The other 2 weren't compared. RPBE has no dispersion term, so can put a state that dispersion binds, as it does a large adsorbed molecule, far too high. The methods' agreement is therefore also counted without it. A relay comes back unchanged, so it can't change this energy. Any differences here only show which forms of the surface and the product each case's search found."], "members": [{"member": "HF", "note": "Its own record lists a doubt.", "r²SCAN+rVV10": -1.01, "HSE06-D3(BJ)": -0.89, "rev-vdW-DF2": -0.92, "RPBE": -1.11}, {"member": "H₂O", "note": "Its own record lists a doubt.", "r²SCAN+rVV10": -1.01, "HSE06-D3(BJ)": -0.89, "rev-vdW-DF2": -0.92, "RPBE": -1.11}, {"member": "NH₃", "note": "Its own record lists a doubt. In its adsorbed complex a proton is shared or has passed to a base.", "r²SCAN+rVV10": -0.99, "HSE06-D3(BJ)": -0.86, "rev-vdW-DF2": -0.89, "RPBE": -1.05}, {"member": "a group of the surface", "note": "Its own record lists a doubt. In its adsorbed complex a proton is shared or has passed to a base.", "r²SCAN+rVV10": -0.98, "HSE06-D3(BJ)": -0.86, "rev-vdW-DF2": -0.89, "RPBE": -1.08}, {"member": "none", "note": "Its own record lists a doubt. In its adsorbed complex a proton is shared or has passed to a base. It's to the lowest product found.", "r²SCAN+rVV10": -1.01, "HSE06-D3(BJ)": -0.89, "rev-vdW-DF2": -0.92, "RPBE": -1.11}], "agreement": {"margin": 0.03, "all methods but RPBE": {"on_each_member's_sign": {"agree": 5, "disagree": 0}, "on_each_pair's_order": {"agree": 0, "disagree": 0, "too_close_to_tell": 10}}, "all methods": {"on_each_member's_sign": {"agree": 5, "disagree": 0}, "on_each_pair's_order": {"agree": 0, "disagree": 0, "too_close_to_tell": 10}}, "HSE06-D3(BJ) against r²SCAN+rVV10": {"on_each_member's_sign": {"agree": 5, "disagree": 0}, "on_each_pair's_order": {"agree": 0, "disagree": 0, "too_close_to_tell": 10}, "mean_difference": 0.122, "mean_absolute_difference_as_percent_of_the_mean_size": 12.2, "mean_absolute_difference_in_changes_between_members_as_percent_of_their_mean_size": null}, "rev-vdW-DF2 against r²SCAN+rVV10": {"on_each_member's_sign": {"agree": 5, "disagree": 0}, "on_each_pair's_order": {"agree": 0, "disagree": 0, "too_close_to_tell": 10}, "mean_difference": 0.092, "mean_absolute_difference_as_percent_of_the_mean_size": 9.2, "mean_absolute_difference_in_changes_between_members_as_percent_of_their_mean_size": null}, "RPBE against r²SCAN+rVV10": {"on_each_member's_sign": {"agree": 5, "disagree": 0}, "on_each_pair's_order": {"agree": 0, "disagree": 0, "too_close_to_tell": 10}, "mean_difference": -0.092, "mean_absolute_difference_as_percent_of_the_mean_size": 9.2, "mean_absolute_difference_in_changes_between_members_as_percent_of_their_mean_size": null}}}, {"quantity": "the adsorption energy, in eV", "methods_and_checks": ["Plane-wave PAW DFT on slabs in VASP 6.6.1, with no zero-point terms. A learned potential proposed the structures, r²SCAN+rVV10 converged them, and any other method is a single point on those. Where 17 saddles from the same search were set against experiments, mostly for small molecules on silicon and metals, r²SCAN+rVV10's energy from the gas was off by 0.38 eV on average (70% of their mean size), and too low in 16. Against seven measured activation energies of eliminations from silanes, halodisilanes and germanes in the gas, r²SCAN+rVV10 with zero-point terms was off by 0.18 eV on average (8%), and missed our mark on the changes between like reactions (0.28 eV off, or about 100% of their mean size). On those molecules ωB97M-V (7%) and CCSD(T) (5%) met our marks. The highest step of one atom's removal didn't predict the measured activation energies of eight whole etches of Si and SiO₂, and missed our mark. Three of those, all by halogens or their atoms, had a stage for which no path to a stable product was found, and the other five were off by 0.8 eV on average (about 80%). These checks, and any counts of repeated searches, are from calculations in our DFT code, another code. The quickest 26 of 28 steps that were searched afresh in both codes had the same sort of outcome, though in one a search found only a part of the path. Their r²SCAN+rVV10 barriers and other energies differed by a mean 0.018 eV (under 2%), and by at most 0.05 eV but for two reaction energies (0.13 and 0.28 eV), whose searches probably found different products. The other 2 weren't compared. RPBE has no dispersion term, so can put a state that dispersion binds, as it does a large adsorbed molecule, far too high. The methods' agreement is therefore also counted without it."], "members": [{"member": "H₂O", "note": "Its own record lists a doubt.", "r²SCAN+rVV10": -1.74, "HSE06-D3(BJ)": -1.69, "rev-vdW-DF2": -1.68, "RPBE": -1.02}, {"member": "NH₃", "note": "Its own record lists a doubt. In its adsorbed complex a proton is shared or has passed to a base.", "r²SCAN+rVV10": -1.64, "HSE06-D3(BJ)": -1.6, "rev-vdW-DF2": -1.61, "RPBE": -0.92}, {"member": "a group of the surface", "note": "Its own record lists a doubt. In its adsorbed complex a proton is shared or has passed to a base.", "r²SCAN+rVV10": -0.93, "HSE06-D3(BJ)": -0.86, "rev-vdW-DF2": -0.92, "RPBE": -0.54}, {"member": "none", "note": "Its own record lists a doubt. In its adsorbed complex a proton is shared or has passed to a base.", "r²SCAN+rVV10": -0.93, "HSE06-D3(BJ)": -0.86, "rev-vdW-DF2": -0.92, "RPBE": -0.54}], "agreement": {"margin": 0.03, "all methods but RPBE": {"on_each_member's_sign": {"agree": 4, "disagree": 0}, "on_each_pair's_order": {"agree": 5, "disagree": 0, "too_close_to_tell": 1}}, "all methods": {"on_each_member's_sign": {"agree": 4, "disagree": 0}, "on_each_pair's_order": {"agree": 5, "disagree": 0, "too_close_to_tell": 1}}, "HSE06-D3(BJ) against r²SCAN+rVV10": {"on_each_member's_sign": {"agree": 4, "disagree": 0}, "on_each_pair's_order": {"agree": 5, "disagree": 0, "too_close_to_tell": 1}, "mean_difference": 0.0575, "mean_absolute_difference_as_percent_of_the_mean_size": 4.4, "mean_absolute_difference_in_changes_between_members_as_percent_of_their_mean_size": 3.5}, "rev-vdW-DF2 against r²SCAN+rVV10": {"on_each_member's_sign": {"agree": 4, "disagree": 0}, "on_each_pair's_order": {"agree": 5, "disagree": 0, "too_close_to_tell": 1}, "mean_difference": 0.0275, "mean_absolute_difference_as_percent_of_the_mean_size": 2.1, "mean_absolute_difference_in_changes_between_members_as_percent_of_their_mean_size": 5.4}, "RPBE against r²SCAN+rVV10": {"on_each_member's_sign": {"agree": 4, "disagree": 0}, "on_each_pair's_order": {"agree": 5, "disagree": 0, "too_close_to_tell": 1}, "mean_difference": 0.555, "mean_absolute_difference_as_percent_of_the_mean_size": 42.4, "mean_absolute_difference_in_changes_between_members_as_percent_of_their_mean_size": 42.0}}}]}